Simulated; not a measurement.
{"formula": "Pd8In2Bi", "space_group": "C2/m", "property": "orbital make-up of the electronic states", "method": {"name": "r²SCAN, with Löwdin's projections of the states", "program": "our DFT code", "known_error": "In our tests on 61 crystals, our DFT code and VASP agreed within 0.05 eV on a centre and 1 point on a share nine times in ten, but another choice of orbitals often changes a share by 10 to 60% of itself, and typically moves a centre by 0.1 eV, or by 0.3 for an early metal's d and 0.7 for a metal's p."}, "notes": ["Our DFT code projects the states on free atoms' orbitals, made orthogonal by Löwdin's method, and our own script averages over energy, so counts and shares are approximate.", "A shell's centre is the mean energy of the middle 80% of its filled states, over all its element's atoms, and its marks are the means around their 10% and 90% points. Its count includes its share of the bonds, so a formally empty shell has one too.", "Energies are from the Fermi level, and states are counted down to −12 eV, or −17 for In 5s, In 5p, Bi 6s and Bi 6p. A shell may have gaps between its marks, so its centre is a mean and needn't be a level. Weight in a distant band can pull a mark far out, and the centre too.", "Densities of states are of both spins, and are converged to about 5%, except beside narrow peaks and in dips. Those at the Fermi level are averaged over about 0.1 eV, so beside a steep edge they take in its tail.", "The rest of the states lies in shells that aren't named, such as most elements' outer s, or in no orbital, as between the atoms. Most metals' empty p shells aren't projected on, so their neighbours' counts and shares take in part of that weight.", "These states are calculated without spin–orbit coupling, which would split Bi 6p and In 5p."], "values": {"filled_shells": {"Pd 4d": {"electrons_per_atom": 9.4, "centre_eV": -2.68, "lower_mark_eV": -4.5, "upper_mark_eV": -1.1}, "In 5s": {"electrons_per_atom": 1.1, "centre_eV": -6.44, "lower_mark_eV": -8.3, "upper_mark_eV": -1.9}, "In 5p": {"electrons_per_atom": 2.0, "centre_eV": -3.68, "lower_mark_eV": -6.4, "upper_mark_eV": -0.8}, "Bi 6s": {"electrons_per_atom": 1.7, "centre_eV": -11.43, "lower_mark_eV": -12.3, "upper_mark_eV": -3.4}, "Bi 6p": {"electrons_per_atom": 3.0, "centre_eV": -4.25, "lower_mark_eV": -5.7, "upper_mark_eV": -0.9}}, "states_at_the_fermi_level_per_eV_per_atom": 0.47, "mean_states_per_eV_per_atom_in_ranges_from_the_fermi_level": {"−1.5 to 0 eV": 0.99, "−0.3 to 0 eV": 0.49, "0 to 0.3 eV": 0.42, "0 to 1.5 eV": 0.35}, "shares_at_the_fermi_level_percent": {"Pd 4d": 55, "In 5p": 15, "Bi 6p": 10, "In 5s": 4, "Bi 6s": 2, "the rest": 14}, "states_at_the_fermi_level_per_eV_per_atom_of_its_element": {"Pd 4d": 0.36, "In 5s": 0.099, "In 5p": 0.39, "Bi 6s": 0.12, "Bi 6p": 0.49}}, "structure": {"cell": {"a": 14.455, "b": 4.153, "c": 6.348, "beta": 105.62}, "sites": [["Pd", "4i", 0.0939, 0, 0.4635], ["Pd", "4i", 0.1777, 0, 0.9193], ["Pd", "4i", 0.3479, 0, 0.7882], ["Pd", "4i", 0.4621, 0, 0.2723], ["In", "4i", 0.2842, 0, 0.3415], ["Bi", "2a", 0, 0, 0]], "relaxed_in": "r²SCAN", "starting_structure": "a calculated one from the Alexandria database"}, "ground_state": {"method": "r²SCAN", "program": "our DFT code", "energy_above_hull_meV_per_atom": 52, "magnetic_order": "none"}, "notes_on_the_results": {"notes": ["Within 1.5 eV of the Fermi level the density of states, per eV and atom and averaged over about 0.1 eV, is highest (1.73) at the lower end of that range. Within 1.5 eV of the Fermi level it is lowest (0.28) at the upper end of that range."]}, "run_times": {"this_property": ["Our DFT code, r²SCAN single point with density of states (11 atoms, 486 k-points, 3,179-point k-mesh for the density of states): 3.0 min on 16 vCPUs (Intel Xeon)."]}}